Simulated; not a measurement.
{"series": "On fluorides and fluorinated surfaces, NbCl₅ hands one Cl to a metal atom, and leaves with one of the surface's halogen atoms", "what_changes": "the surface", "about": "These values are gathered from the members' own records, and the series may have further members that aren't given here. A pair of members is compared in the methods that have both. The methods disagree on it if two put it in opposite orders, each by more than any stated margin, and it's otherwise too close to tell if one is within that margin. Signs are counted likewise. A percentage is null where the mean size is within the margin. Agreement between methods doesn't show that they're right.", "quantities": [{"quantity": "the barrier from the lowest earlier minimum on the surface to the saddle, in eV", "methods_and_checks": [{"for": ["GaF₃(01-12) at its fivefold site", "HfF₄(100)", "InF₃(01-12)", "LaF₃(0001)", "LiF(100)", "ZnF₂(110)", "amorphous AlOF", "amorphous Al₂O₃ with 7.2 F per nm²", "amorphous HfO₂ with 6.7 F per nm²", "amorphous SiO₂ with 4.1 F per nm²", "fluorinated monoclinic HfO₂(-111), with 18.3 F per nm²", "fluorinated monoclinic ZrO₂(-111), with 18.0 F per nm²", "fluorinated wurtzite ZnO(10-10), with 11.9 F per nm²", "fluorinated α-Al₂O₃(0001), with 10.2 F per nm²", "fluorinated α-Al₂O₃(0001), with 15.3 F per nm²", "fluorinated β-Ga₂O₃(010), with 11.6 F per nm²", "α-AlF₃(01-12) at its fivefold site", "α-AlF₃(01-12) at its sixfold site", "α-AlF₃(01-12) with one added AlF₃ unit", "β-ZrF₄(100)", "β-ZrF₄(100) with one added ZrF₄ unit"], "about": "A model of a step in thermal atomic layer etching. Materials and reagents are varied systematically, so this pair needn't be a known or workable etch. A star marks what is bound to the surface. Each gas is the one written molecule, though some would condense or form dimers, as those of Al and Ga do strongly. Plane-wave PAW DFT on slabs in the DFT code, with no zero-point terms. A learned potential proposed the structures, r²SCAN+rVV10 converged them, and any other method is a single point on those. This sort missed our check against the temperatures at which chlorosilanes begin to exchange Cl for F on fluoride powders, which tests only an order. Over 14 cases, the path's highest point over the free reagent in r²SCAN+rVV10 put 16 of 22 like pairs (73%) in the measured order, where the mark was 75% and chance gives 50%. No other reagent or sort of surface was tested. Si(CH₃)₄, which doesn't react, lay above SiCl₄ on 5 of the 5 fluorides that have both values, where the mark was 5 of 6. No single step's measured barrier was found. RPBE has no dispersion term, so can put a state that dispersion binds, as it does a large adsorbed molecule, far too high. The methods' agreement is therefore also counted without it. A search with twice the effort and another seed led DFT to a highest saddle or a product over 0.1 eV lower in 8 of 28 repeated cases (by up to 1.19 eV), and to another sort of outcome in 3. On bare oxides alone, it found a lower one in 4 of 7. "}, {"for": ["α-cristobalite SiO₂(101) with 4.9 F per nm²"], "about": "A model of a step in thermal atomic layer etching. Materials and reagents are varied systematically, so this pair needn't be a known or workable etch. A star marks what is bound to the surface. Each gas is the one written molecule, though some would condense or form dimers, as those of Al and Ga do strongly. Plane-wave PAW DFT on slabs in the DFT code, with no zero-point terms. A learned potential proposed the structures, r²SCAN+rVV10 converged them, and any other method is a single point on those. This sort missed our check against the temperatures at which chlorosilanes begin to exchange Cl for F on fluoride powders, which tests only an order. Over 14 cases, the path's highest point over the free reagent in r²SCAN+rVV10 put 16 of 22 like pairs (73%) in the measured order, where the mark was 75% and chance gives 50%. No other reagent or sort of surface was tested. Si(CH₃)₄, which doesn't react, lay above SiCl₄ on 5 of the 5 fluorides that have both values, where the mark was 5 of 6. No single step's measured barrier was found. RPBE has no dispersion term, so can put a state that dispersion binds, as it does a large adsorbed molecule, far too high. The methods' agreement is therefore also counted without it. A value “on a cluster” is a hybrid's on the slab, corrected to the named method on a cluster that is cut from it, and so isn't independent of that hybrid's. A search with twice the effort and another seed led DFT to a highest saddle or a product over 0.1 eV lower in 8 of 28 repeated cases (by up to 1.19 eV), and to another sort of outcome in 3. On bare oxides alone, it found a lower one in 4 of 7. "}], "members": [{"member": "GaF₃(01-12) at its fivefold site", "note": "F* + NbCl₅ → Cl* + NbFCl₄. Nb goes to a terminal F that isn't bonded to that Ga atom. DFT also followed a path whose top lies 1.05 eV lower. Once the gas had left, the ligand moved to another atom. The path rises with no saddle."}, {"member": "HfF₄(100)", "note": "F* + NbCl₅ → Cl* + NbFCl₄. Nb goes to a terminal F of the same Hf atom. The Nb–F bond is already made at the path's start, and its forming may have a barrier. In r²SCAN+rVV10 this path's own products lie 0.9 eV above the saddle.", "r²SCAN+rVV10": 0.42, "HSE06-D3(BJ)": 0.38, "rev-vdW-DF2": 0.38, "RPBE": 0.25, "ωB97M-V": 0.4}, {"member": "InF₃(01-12)", "note": "F* + NbCl₅ → Cl* + NbFCl₄. Nb goes to a bridging F of the same In atom. No path was found."}, {"member": "LaF₃(0001)", "note": "F* + NbCl₅ → Cl* + NbFCl₄. Nb goes to a bridging F that isn't bonded to that La atom. The Nb–F bond is already made at the path's start, and its forming may have a barrier. In r²SCAN+rVV10 this path's own products lie 0.5 eV above the saddle. In r²SCAN+rVV10 another proposed path, which wasn't followed, has a saddle 0.4 eV lower. Its own record lists a doubt.", "r²SCAN+rVV10": 0.87, "HSE06-D3(BJ)": 0.91, "rev-vdW-DF2": 0.93, "RPBE": 1.12, "ωB97M-V": 0.85}, {"member": "LiF(100)", "note": "F* + NbCl₅ → Cl* + NbFCl₄. Nb goes to a bridging F of the same Li atom. The Nb–F bond is already made at the path's start, and its forming may have a barrier. In r²SCAN+rVV10 this path's own products lie 0.5 eV above the saddle. In r²SCAN+rVV10 another proposed path, which wasn't followed, has a saddle 0.4 eV lower. Its own record lists a doubt.", "r²SCAN+rVV10": 0.82, "HSE06-D3(BJ)": 0.83, "rev-vdW-DF2": 0.76, "RPBE": 0.55, "ωB97M-V": 0.79}, {"member": "ZnF₂(110)", "note": "F* + NbCl₅ → Cl* + NbFCl₄. Nb goes to a bridging F that isn't bonded to that Zn atom. The Nb–F bond is already made at the path's start, and its forming may have a barrier. In r²SCAN+rVV10 this path's own products lie 1.1 eV above the saddle. In r²SCAN+rVV10 another proposed path, which the kept run didn't follow, has a saddle 0.4 eV lower. Its own record lists a doubt. Its saddle is very loose, or another motion's.", "r²SCAN+rVV10": 0.68, "HSE06-D3(BJ)": 0.65, "rev-vdW-DF2": 0.57, "RPBE": 0.43, "ωB97M-V": 0.6}, {"member": "amorphous AlOF", "note": "No reliable value was found."}, {"member": "amorphous Al₂O₃ with 7.2 F per nm²", "note": "F* + NbCl₅ → Cl* + NbFCl₄. Nb goes to a terminal F of the same Al atom. The Nb–F bond is already made at the path's start, and its forming may have a barrier. The path starts after a move of one of the surface's F, whose barrier is unknown. In r²SCAN+rVV10 this path's own products lie 0.8 eV above the saddle. It's on the prepared surface, which can rebuild to a lower form. Its own record lists a doubt.", "r²SCAN+rVV10": 0.68, "HSE06-D3(BJ)": 0.7, "rev-vdW-DF2": 0.62, "RPBE": 0.6, "ωB97M-V": 0.66}, {"member": "amorphous HfO₂ with 6.7 F per nm²", "note": "No reliable value was found."}, {"member": "amorphous SiO₂ with 4.1 F per nm²", "note": "F* + NbCl₅ → Cl* + NbFCl₄. Nb goes to a terminal F of the same Si atom. It's on the prepared surface, which can rebuild to a lower form. Its own record lists a doubt.", "r²SCAN+rVV10": 1.28, "HSE06-D3(BJ)": 1.35, "rev-vdW-DF2": 1.23, "RPBE": 1.14, "ωB97M-V": 1.31}, {"member": "fluorinated monoclinic HfO₂(-111), with 18.3 F per nm²", "note": "F* + NbCl₅ → Cl* + NbFCl₄. Nb goes to a bridging F of the same Hf atom. The path starts after a move of one of the surface's F, whose barrier is unknown. In r²SCAN+rVV10 this path's own products lie 0.8 eV above the saddle. It's on the prepared surface, which can rebuild to a lower form. Its own record lists a doubt.", "r²SCAN+rVV10": 0.72, "HSE06-D3(BJ)": 0.73, "rev-vdW-DF2": 0.74, "RPBE": 0.96, "ωB97M-V": 0.72}, {"member": "fluorinated monoclinic ZrO₂(-111), with 18.0 F per nm²", "note": "F* + NbCl₅ → Cl* + NbFCl₄. Nb goes to a terminal F of the same Zr atom. The Nb–F bond is already made at the path's start, and its forming may have a barrier. In r²SCAN+rVV10 this path's own products lie 1.3 eV above the saddle. It's on the prepared surface, which can rebuild to a lower form. Its own record lists a doubt.", "r²SCAN+rVV10": 0.51, "HSE06-D3(BJ)": 0.49, "rev-vdW-DF2": 0.5, "RPBE": 0.8, "ωB97M-V": 0.46}, {"member": "fluorinated wurtzite ZnO(10-10), with 11.9 F per nm²", "note": "F* + NbCl₅ → Cl* + NbFCl₄. Nb goes to a bridging F of the same Zn atom. It's on the prepared surface, which can rebuild to a lower form. The path rises with no saddle."}, {"member": "fluorinated α-Al₂O₃(0001), with 10.2 F per nm²", "note": "F* + NbCl₅ → Cl* + NbFCl₄. Nb goes to a terminal F of the same Al atom. It's on the prepared surface, which can rebuild to a lower form. No saddle was found on its path, and the barrier is unknown."}, {"member": "fluorinated α-Al₂O₃(0001), with 15.3 F per nm²", "note": "F* + NbCl₅ → Cl* + NbFCl₄. Nb goes to a bridging F of the same Al atom. The path also pulls the metal atom from its site. In r²SCAN+rVV10 this path's own products lie 1.0 eV above the saddle. Its path ends far above the lowest product."}, {"member": "fluorinated β-Ga₂O₃(010), with 11.6 F per nm²", "note": "F* + NbCl₅ → Cl* + NbFCl₄. Nb goes to a terminal F that isn't bonded to that Ga atom. The Nb–F bond is already made at the path's start, and its forming may have a barrier. In r²SCAN+rVV10 this path's own products lie 0.9 eV above the saddle. Once the gas had left, the ligand moved to another atom. It's on the prepared surface, which can rebuild to a lower form.", "r²SCAN+rVV10": 0.49, "HSE06-D3(BJ)": 0.53, "rev-vdW-DF2": 0.5, "RPBE": 0.57, "ωB97M-V": 0.47}, {"member": "α-AlF₃(01-12) at its fivefold site", "note": "F* + NbCl₅ → Cl* + NbFCl₄. Nb goes to a terminal F that isn't bonded to that Al atom. Once the gas had left, the ligand moved to another atom. The path rises with no saddle."}, {"member": "α-AlF₃(01-12) at its sixfold site", "note": "F* + NbCl₅ → Cl* + NbFCl₄. Nb goes to a terminal F of the same Al atom. The Nb–F bond is already made at the path's start, and its forming may have a barrier. In r²SCAN+rVV10 this path's own products lie 0.7 eV above the saddle. In r²SCAN+rVV10 another proposed path, which wasn't followed, has a saddle 0.6 eV lower. Its own record lists a doubt.", "r²SCAN+rVV10": 1.26, "HSE06-D3(BJ)": 1.24, "rev-vdW-DF2": 1.18, "RPBE": 1.07, "ωB97M-V": 1.21}, {"member": "α-AlF₃(01-12) with one added AlF₃ unit", "note": "F* + NbCl₅ → Cl* + NbFCl₄. Nb goes to a terminal F of the same Al atom. The Nb–F bond is already made at the path's start, and its forming may have a barrier. In r²SCAN+rVV10 this path's own products lie 0.3 eV above the saddle. No path was converged up to one of its minima, so a higher saddle may lie there. In r²SCAN+rVV10 another proposed path, which wasn't followed, has a saddle 0.4 eV lower. Its own record lists a doubt. It counts from the gas bound at another site.", "r²SCAN+rVV10": 1.6, "HSE06-D3(BJ)": 1.57, "rev-vdW-DF2": 1.41, "RPBE": 0.76, "ωB97M-V": 1.55}, {"member": "α-cristobalite SiO₂(101) with 4.9 F per nm²", "note": "F* + NbCl₅ → Cl* + NbFCl₄. Nb goes to a terminal F of the same Si atom. The Nb–F bond is already made at the path's start, and its forming may have a barrier.", "r²SCAN+rVV10": 1.05, "CCSD(T) on a cluster": 1.14, "HSE06-D3(BJ)": 1.1, "rev-vdW-DF2": 1.04, "RPBE": 1.36, "ωB97M-V": 1.04}, {"member": "β-ZrF₄(100)", "note": "F* + NbCl₅ → Cl* + NbFCl₄. Nb goes to a terminal F of the same Zr atom. The Nb–F bond is already made at the path's start, and its forming may have a barrier. In r²SCAN+rVV10 this path's own products lie 0.8 eV above the saddle.", "r²SCAN+rVV10": 0.45, "HSE06-D3(BJ)": 0.41, "rev-vdW-DF2": 0.41, "RPBE": 0.26, "ωB97M-V": 0.44}, {"member": "β-ZrF₄(100) with one added ZrF₄ unit", "note": "No reliable value was found."}], "agreement": {"margin": 0.03, "all methods but RPBE and CCSD(T) on a cluster": {"on_each_member's_sign": {"agree": 13, "disagree": 0}, "on_each_pair's_order": {"agree": 70, "disagree": 0, "too_close_to_tell": 8}}, "all methods": {"on_each_member's_sign": {"agree": 13, "disagree": 0}, "on_each_pair's_order": {"agree": 53, "disagree": 16, "too_close_to_tell": 9}}, "HSE06-D3(BJ) against r²SCAN+rVV10": {"on_each_member's_sign": {"agree": 13, "disagree": 0}, "on_each_pair's_order": {"agree": 73, "disagree": 0, "too_close_to_tell": 5}, "mean_difference": 0.00462, "mean_absolute_difference_as_percent_of_the_mean_size": 3.9, "mean_absolute_difference_in_changes_between_members_as_percent_of_their_mean_size": 10.4}, "rev-vdW-DF2 against r²SCAN+rVV10": {"on_each_member's_sign": {"agree": 13, "disagree": 0}, "on_each_pair's_order": {"agree": 73, "disagree": 0, "too_close_to_tell": 5}, "mean_difference": -0.0431, "mean_absolute_difference_as_percent_of_the_mean_size": 6.8, "mean_absolute_difference_in_changes_between_members_as_percent_of_their_mean_size": 16.8}, "ωB97M-V against r²SCAN+rVV10": {"on_each_member's_sign": {"agree": 13, "disagree": 0}, "on_each_pair's_order": {"agree": 72, "disagree": 0, "too_close_to_tell": 6}, "mean_difference": -0.0254, "mean_absolute_difference_as_percent_of_the_mean_size": 3.6, "mean_absolute_difference_in_changes_between_members_as_percent_of_their_mean_size": 7.4}, "RPBE against r²SCAN+rVV10": {"on_each_member's_sign": {"agree": 13, "disagree": 0}, "on_each_pair's_order": {"agree": 56, "disagree": 15, "too_close_to_tell": 7}, "mean_difference": -0.0738, "mean_absolute_difference_as_percent_of_the_mean_size": 30.5, "mean_absolute_difference_in_changes_between_members_as_percent_of_their_mean_size": 82.8}}}, {"quantity": "the largest rise on the whole way from the reactants to the products, any desorption included, in eV", "methods_and_checks": [{"for": ["GaF₃(01-12) at its fivefold site", "HfF₄(100)", "InF₃(01-12)", "LaF₃(0001)", "LiF(100)", "ZnF₂(110)", "amorphous AlOF", "amorphous Al₂O₃ with 7.2 F per nm²", "amorphous HfO₂ with 6.7 F per nm²", "amorphous SiO₂ with 4.1 F per nm²", "fluorinated monoclinic HfO₂(-111), with 18.3 F per nm²", "fluorinated monoclinic ZrO₂(-111), with 18.0 F per nm²", "fluorinated wurtzite ZnO(10-10), with 11.9 F per nm²", "fluorinated α-Al₂O₃(0001), with 10.2 F per nm²", "fluorinated α-Al₂O₃(0001), with 15.3 F per nm²", "fluorinated β-Ga₂O₃(010), with 11.6 F per nm²", "α-AlF₃(01-12) at its fivefold site", "α-AlF₃(01-12) at its sixfold site", "α-AlF₃(01-12) with one added AlF₃ unit", "β-ZrF₄(100)", "β-ZrF₄(100) with one added ZrF₄ unit"], "about": "A model of a step in thermal atomic layer etching. Materials and reagents are varied systematically, so this pair needn't be a known or workable etch. A star marks what is bound to the surface. Each gas is the one written molecule, though some would condense or form dimers, as those of Al and Ga do strongly. Plane-wave PAW DFT on slabs in the DFT code, with no zero-point terms. A learned potential proposed the structures, r²SCAN+rVV10 converged them, and any other method is a single point on those. This sort missed our check against the temperatures at which chlorosilanes begin to exchange Cl for F on fluoride powders, which tests only an order. Over 14 cases, the path's highest point over the free reagent in r²SCAN+rVV10 put 16 of 22 like pairs (73%) in the measured order, where the mark was 75% and chance gives 50%. No other reagent or sort of surface was tested. Si(CH₃)₄, which doesn't react, lay above SiCl₄ on 5 of the 5 fluorides that have both values, where the mark was 5 of 6. No single step's measured barrier was found. RPBE has no dispersion term, so can put a state that dispersion binds, as it does a large adsorbed molecule, far too high. The methods' agreement is therefore also counted without it. A search with twice the effort and another seed led DFT to a highest saddle or a product over 0.1 eV lower in 8 of 28 repeated cases (by up to 1.19 eV), and to another sort of outcome in 3. On bare oxides alone, it found a lower one in 4 of 7. "}, {"for": ["α-cristobalite SiO₂(101) with 4.9 F per nm²"], "about": "A model of a step in thermal atomic layer etching. Materials and reagents are varied systematically, so this pair needn't be a known or workable etch. A star marks what is bound to the surface. Each gas is the one written molecule, though some would condense or form dimers, as those of Al and Ga do strongly. Plane-wave PAW DFT on slabs in the DFT code, with no zero-point terms. A learned potential proposed the structures, r²SCAN+rVV10 converged them, and any other method is a single point on those. This sort missed our check against the temperatures at which chlorosilanes begin to exchange Cl for F on fluoride powders, which tests only an order. Over 14 cases, the path's highest point over the free reagent in r²SCAN+rVV10 put 16 of 22 like pairs (73%) in the measured order, where the mark was 75% and chance gives 50%. No other reagent or sort of surface was tested. Si(CH₃)₄, which doesn't react, lay above SiCl₄ on 5 of the 5 fluorides that have both values, where the mark was 5 of 6. No single step's measured barrier was found. RPBE has no dispersion term, so can put a state that dispersion binds, as it does a large adsorbed molecule, far too high. The methods' agreement is therefore also counted without it. A value “on a cluster” is a hybrid's on the slab, corrected to the named method on a cluster that is cut from it, and so isn't independent of that hybrid's. A search with twice the effort and another seed led DFT to a highest saddle or a product over 0.1 eV lower in 8 of 28 repeated cases (by up to 1.19 eV), and to another sort of outcome in 3. On bare oxides alone, it found a lower one in 4 of 7. "}], "members": [{"member": "GaF₃(01-12) at its fivefold site", "note": "F* + NbCl₅ → Cl* + NbFCl₄. Nb goes to a terminal F that isn't bonded to that Ga atom. DFT also followed a path whose top lies 1.05 eV lower. Once the gas had left, the ligand moved to another atom. In r²SCAN+rVV10 it is the leaving molecule's desorption (with any later settling of the surface), after the exchange, from the most strongly bound state that a separate search found, into which no path was calculated. Along the path alone it's 1.35 eV. No saddle was found on its path. Its own record lists a doubt.", "r²SCAN+rVV10": 1.95, "HSE06-D3(BJ)": 1.76, "rev-vdW-DF2": 1.49, "RPBE": 0.24, "ωB97M-V": 1.89}, {"member": "HfF₄(100)", "note": "F* + NbCl₅ → Cl* + NbFCl₄. Nb goes to a terminal F of the same Hf atom. The Nb–F bond is already made at the path's start, and its forming may have a barrier. In r²SCAN+rVV10 this path's own products lie 0.9 eV above the saddle. In r²SCAN+rVV10 it is the leaving molecule's desorption (with any later settling of the surface), after the exchange, from the most strongly bound state that a separate search found, into which no path was calculated. Along the path alone it's 1.33 eV.", "r²SCAN+rVV10": 1.59, "HSE06-D3(BJ)": 1.46, "rev-vdW-DF2": 1.15, "RPBE": 0.58, "ωB97M-V": 1.61}, {"member": "InF₃(01-12)", "note": "F* + NbCl₅ → Cl* + NbFCl₄. Nb goes to a bridging F of the same In atom. No path was found."}, {"member": "LaF₃(0001)", "note": "F* + NbCl₅ → Cl* + NbFCl₄. Nb goes to a bridging F that isn't bonded to that La atom. The Nb–F bond is already made at the path's start, and its forming may have a barrier. In r²SCAN+rVV10 this path's own products lie 0.5 eV above the saddle. In r²SCAN+rVV10 another proposed path, which wasn't followed, has a saddle 0.4 eV lower. In r²SCAN+rVV10 it is the leaving molecule's desorption (with any later settling of the surface), after the exchange, from the most strongly bound state that a separate search found, into which no path was calculated. Along the path alone it's 1.37 eV. Its own record lists a doubt.", "r²SCAN+rVV10": 1.88, "HSE06-D3(BJ)": 1.97, "rev-vdW-DF2": 1.52, "RPBE": 1.12, "ωB97M-V": 1.93}, {"member": "LiF(100)", "note": "F* + NbCl₅ → Cl* + NbFCl₄. Nb goes to a bridging F of the same Li atom. The Nb–F bond is already made at the path's start, and its forming may have a barrier. In r²SCAN+rVV10 this path's own products lie 0.5 eV above the saddle. In r²SCAN+rVV10 another proposed path, which wasn't followed, has a saddle 0.4 eV lower. Its own record lists a doubt.", "r²SCAN+rVV10": 1.31, "HSE06-D3(BJ)": 1.54, "rev-vdW-DF2": 1.12, "RPBE": 0.6, "ωB97M-V": 1.23}, {"member": "ZnF₂(110)", "note": "F* + NbCl₅ → Cl* + NbFCl₄. Nb goes to a bridging F that isn't bonded to that Zn atom. The Nb–F bond is already made at the path's start, and its forming may have a barrier. In r²SCAN+rVV10 this path's own products lie 1.1 eV above the saddle. In r²SCAN+rVV10 another proposed path, which the kept run didn't follow, has a saddle 0.4 eV lower. Its path ends far above the lowest product."}, {"member": "amorphous AlOF", "note": "F* + NbCl₅ → Cl* + NbFCl₄. Nb goes to a terminal F that isn't bonded to that Al atom. The Nb–F bond is already made at the path's start, and its forming may have a barrier. In r²SCAN+rVV10 this path's own products lie 0.4 eV above the saddle. In r²SCAN+rVV10 another proposed path, which wasn't followed, has a saddle 0.4 eV lower. Its starting surface lies 0.2 eV above its lowest form. In r²SCAN+rVV10 it is the leaving molecule's desorption (with any later settling of the surface), after the exchange, from the most strongly bound state that was found, into which no path was calculated. Along the path alone it's 1.71 eV. Its own record lists a doubt.", "r²SCAN+rVV10": 1.95, "HSE06-D3(BJ)": 1.9, "rev-vdW-DF2": 1.68, "RPBE": 1.49}, {"member": "amorphous Al₂O₃ with 7.2 F per nm²", "note": "F* + NbCl₅ → Cl* + NbFCl₄. Nb goes to a terminal F of the same Al atom. The Nb–F bond is already made at the path's start, and its forming may have a barrier. The path starts after a move of one of the surface's F, whose barrier is unknown. In r²SCAN+rVV10 this path's own products lie 0.8 eV above the saddle. It's on the prepared surface, which can rebuild to a lower form. Its own record lists a doubt.", "r²SCAN+rVV10": 1.45, "HSE06-D3(BJ)": 1.53, "rev-vdW-DF2": 1.18, "RPBE": 0.6, "ωB97M-V": 1.42}, {"member": "amorphous HfO₂ with 6.7 F per nm²", "note": "No reliable value was found."}, {"member": "amorphous SiO₂ with 4.1 F per nm²", "note": "F* + NbCl₅ → Cl* + NbFCl₄. Nb goes to a terminal F of the same Si atom. It's on the prepared surface, which can rebuild to a lower form. Its own record lists a doubt.", "r²SCAN+rVV10": 1.28, "HSE06-D3(BJ)": 1.35, "rev-vdW-DF2": 1.23, "RPBE": 1.57, "ωB97M-V": 1.31}, {"member": "fluorinated monoclinic HfO₂(-111), with 18.3 F per nm²", "note": "F* + NbCl₅ → Cl* + NbFCl₄. Nb goes to a bridging F of the same Hf atom. The path starts after a move of one of the surface's F, whose barrier is unknown. In r²SCAN+rVV10 this path's own products lie 0.8 eV above the saddle. It's on the prepared surface, which can rebuild to a lower form. Its path ends far above the lowest product."}, {"member": "fluorinated monoclinic ZrO₂(-111), with 18.0 F per nm²", "note": "F* + NbCl₅ → Cl* + NbFCl₄. Nb goes to a terminal F of the same Zr atom. The Nb–F bond is already made at the path's start, and its forming may have a barrier. In r²SCAN+rVV10 this path's own products lie 1.3 eV above the saddle. It's on the prepared surface, which can rebuild to a lower form. Its path ends far above the lowest product."}, {"member": "fluorinated wurtzite ZnO(10-10), with 11.9 F per nm²", "note": "F* + NbCl₅ → Cl* + NbFCl₄. Nb goes to a bridging F of the same Zn atom. It's on the prepared surface, which can rebuild to a lower form. In r²SCAN+rVV10 it is the leaving molecule's desorption (with any later settling of the surface), after the exchange, from the most strongly bound state that a separate search found, into which no path was calculated. Along the path alone it's 0.95 eV. No saddle was found on its path. Its own record lists a doubt. In the deeper bound state a second ligand has largely left its centre, and bridges two Zn at 2.9 Å from the Nb. So the rise from there includes taking it back.", "r²SCAN+rVV10": 1.67, "HSE06-D3(BJ)": 1.63, "rev-vdW-DF2": 1.26, "RPBE": 0.1, "ωB97M-V": 1.68}, {"member": "fluorinated α-Al₂O₃(0001), with 10.2 F per nm²", "note": "F* + NbCl₅ → Cl* + NbFCl₄. Nb goes to a terminal F of the same Al atom. It's on the prepared surface, which can rebuild to a lower form. No saddle was found on its path, and the barrier is unknown."}, {"member": "fluorinated α-Al₂O₃(0001), with 15.3 F per nm²", "note": "F* + NbCl₅ → Cl* + NbFCl₄. Nb goes to a bridging F of the same Al atom. The path also pulls the metal atom from its site. In r²SCAN+rVV10 this path's own products lie 1.0 eV above the saddle. Its path ends far above the lowest product."}, {"member": "fluorinated β-Ga₂O₃(010), with 11.6 F per nm²", "note": "F* + NbCl₅ → Cl* + NbFCl₄. Nb goes to a terminal F that isn't bonded to that Ga atom. The Nb–F bond is already made at the path's start, and its forming may have a barrier. In r²SCAN+rVV10 this path's own products lie 0.9 eV above the saddle. Once the gas had left, the ligand moved to another atom. It's on the prepared surface, which can rebuild to a lower form. In r²SCAN+rVV10 it is the leaving molecule's desorption (with any later settling of the surface), after the exchange, from the most strongly bound state that a separate search found, into which no path was calculated. Along the path alone it's 1.44 eV.", "r²SCAN+rVV10": 2.11, "HSE06-D3(BJ)": 2.03, "rev-vdW-DF2": 1.66, "RPBE": 0.58, "ωB97M-V": 2.09}, {"member": "α-AlF₃(01-12) at its fivefold site", "note": "F* + NbCl₅ → Cl* + NbFCl₄. Nb goes to a terminal F that isn't bonded to that Al atom. Once the gas had left, the ligand moved to another atom. The path was followed only to where the leaving halogen is still bonded to the surface, so a saddle may follow, and the rise may be larger. In r²SCAN+rVV10 it is the leaving molecule's desorption (with any later settling of the surface), after the exchange, from the most strongly bound state that a separate search found, into which no path was calculated. Along the path alone it's 1.86 eV. No saddle was found on its path. Its own record lists a doubt.", "r²SCAN+rVV10": 2.23, "HSE06-D3(BJ)": 2.07, "rev-vdW-DF2": 1.83, "RPBE": 0.57, "ωB97M-V": 2.17}, {"member": "α-AlF₃(01-12) at its sixfold site", "note": "F* + NbCl₅ → Cl* + NbFCl₄. Nb goes to a terminal F of the same Al atom. The Nb–F bond is already made at the path's start, and its forming may have a barrier. In r²SCAN+rVV10 this path's own products lie 0.7 eV above the saddle. In r²SCAN+rVV10 another proposed path, which wasn't followed, has a saddle 0.6 eV lower. In r²SCAN+rVV10 it is the leaving molecule's desorption (with any later settling of the surface), after the exchange, from the most strongly bound state that a separate search found, into which no path was calculated. Along the path alone it's 1.91 eV. Its own record lists a doubt.", "r²SCAN+rVV10": 2.19, "HSE06-D3(BJ)": 2.04, "rev-vdW-DF2": 1.79, "RPBE": 1.07, "ωB97M-V": 2.14}, {"member": "α-AlF₃(01-12) with one added AlF₃ unit", "note": "F* + NbCl₅ → Cl* + NbFCl₄. Nb goes to a terminal F of the same Al atom. The Nb–F bond is already made at the path's start, and its forming may have a barrier. In r²SCAN+rVV10 this path's own products lie 0.3 eV above the saddle. No path was converged up to one of its minima, so a higher saddle may lie there. In r²SCAN+rVV10 another proposed path, which wasn't followed, has a saddle 0.4 eV lower. In r²SCAN+rVV10 it is the leaving molecule's desorption (with any later settling of the surface), after the exchange, from the most strongly bound state that a separate search found, into which no path was calculated. Along the path alone it's 1.88 eV. Its own record lists a doubt.", "r²SCAN+rVV10": 2.01, "HSE06-D3(BJ)": 1.88, "rev-vdW-DF2": 1.6, "RPBE": 0.76, "ωB97M-V": 1.95}, {"member": "α-cristobalite SiO₂(101) with 4.9 F per nm²", "note": "F* + NbCl₅ → Cl* + NbFCl₄. Nb goes to a terminal F of the same Si atom. The Nb–F bond is already made at the path's start, and its forming may have a barrier.", "r²SCAN+rVV10": 1.05, "CCSD(T) on a cluster": 1.14, "HSE06-D3(BJ)": 1.1, "rev-vdW-DF2": 1.04, "RPBE": 1.73, "ωB97M-V": 1.04}, {"member": "β-ZrF₄(100)", "note": "F* + NbCl₅ → Cl* + NbFCl₄. Nb goes to a terminal F of the same Zr atom. The Nb–F bond is already made at the path's start, and its forming may have a barrier. In r²SCAN+rVV10 this path's own products lie 0.8 eV above the saddle. In r²SCAN+rVV10 it is the leaving molecule's desorption (with any later settling of the surface), after the exchange, from the most strongly bound state that was found, into which no path was calculated. Along the path alone it's 1.26 eV.", "r²SCAN+rVV10": 1.5, "HSE06-D3(BJ)": 1.4, "rev-vdW-DF2": 1.09, "RPBE": 0.67, "ωB97M-V": 1.52}, {"member": "β-ZrF₄(100) with one added ZrF₄ unit", "note": "F* + NbCl₅ → Cl* + NbFCl₄. Nb goes to a terminal F of the same Zr atom. The Nb–F bond is already made at the path's start, and its forming may have a barrier. In r²SCAN+rVV10 this path's own products lie 0.7 eV above the saddle. No path was converged up to one of its minima, so a higher saddle may lie there. In r²SCAN+rVV10 another proposed path, which wasn't followed, has a saddle 0.2 eV lower. Its starting surface lies 0.1 eV above its lowest form. In r²SCAN+rVV10 it is the leaving molecule's desorption (with any later settling of the surface), after the exchange, from the most strongly bound state that was found, into which no path was calculated. Along the path alone it's 1.41 eV. Its own record lists a doubt. ", "r²SCAN+rVV10": 1.67, "HSE06-D3(BJ)": 1.58, "rev-vdW-DF2": 1.23, "RPBE": 0.39, "ωB97M-V": 1.68}], "agreement": {"margin": 0.03, "all methods but RPBE and CCSD(T) on a cluster": {"on_each_member's_sign": {"agree": 15, "disagree": 0}, "on_each_pair's_order": {"agree": 85, "disagree": 12, "too_close_to_tell": 8}}, "all methods": {"on_each_member's_sign": {"agree": 15, "disagree": 0}, "on_each_pair's_order": {"agree": 34, "disagree": 61, "too_close_to_tell": 10}}, "HSE06-D3(BJ) against r²SCAN+rVV10": {"on_each_member's_sign": {"agree": 15, "disagree": 0}, "on_each_pair's_order": {"agree": 91, "disagree": 7, "too_close_to_tell": 7}, "mean_difference": -0.04, "mean_absolute_difference_as_percent_of_the_mean_size": 6.3, "mean_absolute_difference_in_changes_between_members_as_percent_of_their_mean_size": 31.9}, "rev-vdW-DF2 against r²SCAN+rVV10": {"on_each_member's_sign": {"agree": 15, "disagree": 0}, "on_each_pair's_order": {"agree": 90, "disagree": 5, "too_close_to_tell": 10}, "mean_difference": -0.331, "mean_absolute_difference_as_percent_of_the_mean_size": 19.2, "mean_absolute_difference_in_changes_between_members_as_percent_of_their_mean_size": 36.0}, "ωB97M-V against r²SCAN+rVV10": {"on_each_member's_sign": {"agree": 14, "disagree": 0}, "on_each_pair's_order": {"agree": 86, "disagree": 1, "too_close_to_tell": 4}, "mean_difference": -0.0164, "mean_absolute_difference_as_percent_of_the_mean_size": 2.1, "mean_absolute_difference_in_changes_between_members_as_percent_of_their_mean_size": 11.1}, "RPBE against r²SCAN+rVV10": {"on_each_member's_sign": {"agree": 15, "disagree": 0}, "on_each_pair's_order": {"agree": 38, "disagree": 54, "too_close_to_tell": 13}, "mean_difference": -0.918, "mean_absolute_difference_as_percent_of_the_mean_size": 60.8, "mean_absolute_difference_in_changes_between_members_as_percent_of_their_mean_size": 179.5}}}, {"quantity": "the saddle's energy from the gas, in eV", "methods_and_checks": [{"for": ["GaF₃(01-12) at its fivefold site", "HfF₄(100)", "InF₃(01-12)", "LaF₃(0001)", "LiF(100)", "ZnF₂(110)", "amorphous AlOF", "amorphous Al₂O₃ with 7.2 F per nm²", "amorphous HfO₂ with 6.7 F per nm²", "amorphous SiO₂ with 4.1 F per nm²", "fluorinated monoclinic HfO₂(-111), with 18.3 F per nm²", "fluorinated monoclinic ZrO₂(-111), with 18.0 F per nm²", "fluorinated wurtzite ZnO(10-10), with 11.9 F per nm²", "fluorinated α-Al₂O₃(0001), with 10.2 F per nm²", "fluorinated α-Al₂O₃(0001), with 15.3 F per nm²", "fluorinated β-Ga₂O₃(010), with 11.6 F per nm²", "α-AlF₃(01-12) at its fivefold site", "α-AlF₃(01-12) at its sixfold site", "α-AlF₃(01-12) with one added AlF₃ unit", "β-ZrF₄(100)", "β-ZrF₄(100) with one added ZrF₄ unit"], "about": "A model of a step in thermal atomic layer etching. Materials and reagents are varied systematically, so this pair needn't be a known or workable etch. A star marks what is bound to the surface. Each gas is the one written molecule, though some would condense or form dimers, as those of Al and Ga do strongly. Plane-wave PAW DFT on slabs in the DFT code, with no zero-point terms. A learned potential proposed the structures, r²SCAN+rVV10 converged them, and any other method is a single point on those. This sort missed our check against the temperatures at which chlorosilanes begin to exchange Cl for F on fluoride powders, which tests only an order. Over 14 cases, the path's highest point over the free reagent in r²SCAN+rVV10 put 16 of 22 like pairs (73%) in the measured order, where the mark was 75% and chance gives 50%. No other reagent or sort of surface was tested. Si(CH₃)₄, which doesn't react, lay above SiCl₄ on 5 of the 5 fluorides that have both values, where the mark was 5 of 6. No single step's measured barrier was found. RPBE has no dispersion term, so can put a state that dispersion binds, as it does a large adsorbed molecule, far too high. The methods' agreement is therefore also counted without it. A search with twice the effort and another seed led DFT to a highest saddle or a product over 0.1 eV lower in 8 of 28 repeated cases (by up to 1.19 eV), and to another sort of outcome in 3. On bare oxides alone, it found a lower one in 4 of 7. "}, {"for": ["α-cristobalite SiO₂(101) with 4.9 F per nm²"], "about": "A model of a step in thermal atomic layer etching. Materials and reagents are varied systematically, so this pair needn't be a known or workable etch. A star marks what is bound to the surface. Each gas is the one written molecule, though some would condense or form dimers, as those of Al and Ga do strongly. Plane-wave PAW DFT on slabs in the DFT code, with no zero-point terms. A learned potential proposed the structures, r²SCAN+rVV10 converged them, and any other method is a single point on those. This sort missed our check against the temperatures at which chlorosilanes begin to exchange Cl for F on fluoride powders, which tests only an order. Over 14 cases, the path's highest point over the free reagent in r²SCAN+rVV10 put 16 of 22 like pairs (73%) in the measured order, where the mark was 75% and chance gives 50%. No other reagent or sort of surface was tested. Si(CH₃)₄, which doesn't react, lay above SiCl₄ on 5 of the 5 fluorides that have both values, where the mark was 5 of 6. No single step's measured barrier was found. RPBE has no dispersion term, so can put a state that dispersion binds, as it does a large adsorbed molecule, far too high. The methods' agreement is therefore also counted without it. A value “on a cluster” is a hybrid's on the slab, corrected to the named method on a cluster that is cut from it, and so isn't independent of that hybrid's. A search with twice the effort and another seed led DFT to a highest saddle or a product over 0.1 eV lower in 8 of 28 repeated cases (by up to 1.19 eV), and to another sort of outcome in 3. On bare oxides alone, it found a lower one in 4 of 7. "}], "members": [{"member": "GaF₃(01-12) at its fivefold site", "note": "F* + NbCl₅ → Cl* + NbFCl₄. Nb goes to a terminal F that isn't bonded to that Ga atom. DFT also followed a path whose top lies 1.05 eV lower. Once the gas had left, the ligand moved to another atom. The path rises with no saddle."}, {"member": "HfF₄(100)", "note": "F* + NbCl₅ → Cl* + NbFCl₄. Nb goes to a terminal F of the same Hf atom. The Nb–F bond is already made at the path's start, and its forming may have a barrier. In r²SCAN+rVV10 this path's own products lie 0.9 eV above the saddle.", "r²SCAN+rVV10": -0.92, "HSE06-D3(BJ)": -0.88, "rev-vdW-DF2": -0.58, "RPBE": 0.58, "ωB97M-V": -1.0}, {"member": "InF₃(01-12)", "note": "F* + NbCl₅ → Cl* + NbFCl₄. Nb goes to a bridging F of the same In atom. No path was found."}, {"member": "LaF₃(0001)", "note": "F* + NbCl₅ → Cl* + NbFCl₄. Nb goes to a bridging F that isn't bonded to that La atom. The Nb–F bond is already made at the path's start, and its forming may have a barrier. In r²SCAN+rVV10 this path's own products lie 0.5 eV above the saddle. In r²SCAN+rVV10 another proposed path, which wasn't followed, has a saddle 0.4 eV lower. Its own record lists a doubt.", "r²SCAN+rVV10": -0.9, "HSE06-D3(BJ)": -0.99, "rev-vdW-DF2": -0.49, "RPBE": 1.09, "ωB97M-V": -1.0}, {"member": "LiF(100)", "note": "F* + NbCl₅ → Cl* + NbFCl₄. Nb goes to a bridging F of the same Li atom. The Nb–F bond is already made at the path's start, and its forming may have a barrier. In r²SCAN+rVV10 this path's own products lie 0.5 eV above the saddle. In r²SCAN+rVV10 another proposed path, which wasn't followed, has a saddle 0.4 eV lower. Its own record lists a doubt.", "r²SCAN+rVV10": -0.44, "HSE06-D3(BJ)": -0.75, "rev-vdW-DF2": -0.21, "RPBE": 0.6, "ωB97M-V": -0.47}, {"member": "ZnF₂(110)", "note": "F* + NbCl₅ → Cl* + NbFCl₄. Nb goes to a bridging F that isn't bonded to that Zn atom. The Nb–F bond is already made at the path's start, and its forming may have a barrier. In r²SCAN+rVV10 this path's own products lie 1.1 eV above the saddle. In r²SCAN+rVV10 another proposed path, which the kept run didn't follow, has a saddle 0.4 eV lower. Its own record lists a doubt. Its saddle is very loose, or another motion's.", "r²SCAN+rVV10": -1.06, "HSE06-D3(BJ)": -0.96, "rev-vdW-DF2": -0.78, "RPBE": 0.46, "ωB97M-V": -1.09}, {"member": "amorphous AlOF", "note": "No reliable value was found."}, {"member": "amorphous Al₂O₃ with 7.2 F per nm²", "note": "F* + NbCl₅ → Cl* + NbFCl₄. Nb goes to a terminal F of the same Al atom. The Nb–F bond is already made at the path's start, and its forming may have a barrier. The path starts after a move of one of the surface's F, whose barrier is unknown. In r²SCAN+rVV10 this path's own products lie 0.8 eV above the saddle. It's on the prepared surface, which can rebuild to a lower form. Its own record lists a doubt.", "r²SCAN+rVV10": -0.77, "HSE06-D3(BJ)": -0.84, "rev-vdW-DF2": -0.53, "RPBE": 0.55, "ωB97M-V": -0.84}, {"member": "amorphous HfO₂ with 6.7 F per nm²", "note": "F* + NbCl₅ → Cl* + NbFCl₄. Nb goes to a bridging F that isn't bonded to that Hf atom. The Nb–F bond is already made at the path's start, and its forming may have a barrier. In r²SCAN+rVV10 this path's own products lie 0.6 eV above the saddle. No path was converged up to one of its minima, so a higher saddle may lie there. Once the gas had left, the ligand moved to another atom. The whole face can rebuild to a lower form. Its starting surface lies 0.2 eV above its lowest form. Its own record lists a doubt. ", "r²SCAN+rVV10": -0.69, "HSE06-D3(BJ)": -0.75, "rev-vdW-DF2": -0.31, "RPBE": 1.17, "ωB97M-V": -0.81}, {"member": "amorphous SiO₂ with 4.1 F per nm²", "note": "F* + NbCl₅ → Cl* + NbFCl₄. Nb goes to a terminal F of the same Si atom. It's on the prepared surface, which can rebuild to a lower form. Its own record lists a doubt.", "r²SCAN+rVV10": 0.59, "HSE06-D3(BJ)": 0.58, "rev-vdW-DF2": 0.7, "RPBE": 1.57, "ωB97M-V": 0.57}, {"member": "fluorinated monoclinic HfO₂(-111), with 18.3 F per nm²", "note": "F* + NbCl₅ → Cl* + NbFCl₄. Nb goes to a bridging F of the same Hf atom. The path starts after a move of one of the surface's F, whose barrier is unknown. In r²SCAN+rVV10 this path's own products lie 0.8 eV above the saddle. It's on the prepared surface, which can rebuild to a lower form. Its own record lists a doubt.", "r²SCAN+rVV10": -0.12, "HSE06-D3(BJ)": -0.23, "rev-vdW-DF2": 0.21, "RPBE": 1.93, "ωB97M-V": -0.27}, {"member": "fluorinated monoclinic ZrO₂(-111), with 18.0 F per nm²", "note": "F* + NbCl₅ → Cl* + NbFCl₄. Nb goes to a terminal F of the same Zr atom. The Nb–F bond is already made at the path's start, and its forming may have a barrier. In r²SCAN+rVV10 this path's own products lie 1.3 eV above the saddle. It's on the prepared surface, which can rebuild to a lower form. Its own record lists a doubt.", "r²SCAN+rVV10": -0.3, "HSE06-D3(BJ)": -0.45, "rev-vdW-DF2": -0.07, "RPBE": 1.27, "ωB97M-V": -0.42}, {"member": "fluorinated wurtzite ZnO(10-10), with 11.9 F per nm²", "note": "F* + NbCl₅ → Cl* + NbFCl₄. Nb goes to a bridging F of the same Zn atom. It's on the prepared surface, which can rebuild to a lower form. The path rises with no saddle."}, {"member": "fluorinated α-Al₂O₃(0001), with 10.2 F per nm²", "note": "F* + NbCl₅ → Cl* + NbFCl₄. Nb goes to a terminal F of the same Al atom. It's on the prepared surface, which can rebuild to a lower form. No saddle was found on its path, and the barrier is unknown."}, {"member": "fluorinated α-Al₂O₃(0001), with 15.3 F per nm²", "note": "F* + NbCl₅ → Cl* + NbFCl₄. Nb goes to a bridging F of the same Al atom. The path also pulls the metal atom from its site. In r²SCAN+rVV10 this path's own products lie 1.0 eV above the saddle. Its path ends far above the lowest product."}, {"member": "fluorinated β-Ga₂O₃(010), with 11.6 F per nm²", "note": "F* + NbCl₅ → Cl* + NbFCl₄. Nb goes to a terminal F that isn't bonded to that Ga atom. The Nb–F bond is already made at the path's start, and its forming may have a barrier. In r²SCAN+rVV10 this path's own products lie 0.9 eV above the saddle. Once the gas had left, the ligand moved to another atom. It's on the prepared surface, which can rebuild to a lower form.", "r²SCAN+rVV10": -1.51, "HSE06-D3(BJ)": -1.44, "rev-vdW-DF2": -1.11, "RPBE": 0.36, "ωB97M-V": -1.55}, {"member": "α-AlF₃(01-12) at its fivefold site", "note": "F* + NbCl₅ → Cl* + NbFCl₄. Nb goes to a terminal F that isn't bonded to that Al atom. Once the gas had left, the ligand moved to another atom. The path rises with no saddle."}, {"member": "α-AlF₃(01-12) at its sixfold site", "note": "F* + NbCl₅ → Cl* + NbFCl₄. Nb goes to a terminal F of the same Al atom. The Nb–F bond is already made at the path's start, and its forming may have a barrier. In r²SCAN+rVV10 this path's own products lie 0.7 eV above the saddle. In r²SCAN+rVV10 another proposed path, which wasn't followed, has a saddle 0.6 eV lower. Its own record lists a doubt.", "r²SCAN+rVV10": -0.55, "HSE06-D3(BJ)": -0.45, "rev-vdW-DF2": -0.28, "RPBE": 0.87, "ωB97M-V": -0.61}, {"member": "α-AlF₃(01-12) with one added AlF₃ unit", "note": "F* + NbCl₅ → Cl* + NbFCl₄. Nb goes to a terminal F of the same Al atom. The Nb–F bond is already made at the path's start, and its forming may have a barrier. In r²SCAN+rVV10 this path's own products lie 0.3 eV above the saddle. No path was converged up to one of its minima, so a higher saddle may lie there. In r²SCAN+rVV10 another proposed path, which wasn't followed, has a saddle 0.4 eV lower. Its own record lists a doubt.", "r²SCAN+rVV10": -0.21, "HSE06-D3(BJ)": -0.17, "rev-vdW-DF2": -0.05, "RPBE": 0.53, "ωB97M-V": -0.26}, {"member": "α-cristobalite SiO₂(101) with 4.9 F per nm²", "note": "F* + NbCl₅ → Cl* + NbFCl₄. Nb goes to a terminal F of the same Si atom. The Nb–F bond is already made at the path's start, and its forming may have a barrier.", "r²SCAN+rVV10": 0.58, "CCSD(T) on a cluster": 0.69, "HSE06-D3(BJ)": 0.58, "rev-vdW-DF2": 0.7, "RPBE": 1.73, "ωB97M-V": 0.54}, {"member": "β-ZrF₄(100)", "note": "F* + NbCl₅ → Cl* + NbFCl₄. Nb goes to a terminal F of the same Zr atom. The Nb–F bond is already made at the path's start, and its forming may have a barrier. In r²SCAN+rVV10 this path's own products lie 0.8 eV above the saddle.", "r²SCAN+rVV10": -0.81, "HSE06-D3(BJ)": -0.78, "rev-vdW-DF2": -0.48, "RPBE": 0.67, "ωB97M-V": -0.86}, {"member": "β-ZrF₄(100) with one added ZrF₄ unit", "note": "F* + NbCl₅ → Cl* + NbFCl₄. Nb goes to a terminal F of the same Zr atom. The Nb–F bond is already made at the path's start, and its forming may have a barrier. In r²SCAN+rVV10 this path's own products lie 0.7 eV above the saddle. No path was converged up to one of its minima, so a higher saddle may lie there. In r²SCAN+rVV10 another proposed path, which wasn't followed, has a saddle 0.2 eV lower. Its starting surface lies 0.1 eV above its lowest form. Its own record lists a doubt. ", "r²SCAN+rVV10": -0.72, "HSE06-D3(BJ)": -0.69, "rev-vdW-DF2": -0.45, "RPBE": 0.37, "ωB97M-V": -0.73}], "agreement": {"margin": 0.03, "all methods but RPBE and CCSD(T) on a cluster": {"on_each_member's_sign": {"agree": 14, "disagree": 1}, "on_each_pair's_order": {"agree": 87, "disagree": 7, "too_close_to_tell": 11}}, "all methods": {"on_each_member's_sign": {"agree": 2, "disagree": 13}, "on_each_pair's_order": {"agree": 69, "disagree": 27, "too_close_to_tell": 9}}, "HSE06-D3(BJ) against r²SCAN+rVV10": {"on_each_member's_sign": {"agree": 15, "disagree": 0}, "on_each_pair's_order": {"agree": 93, "disagree": 4, "too_close_to_tell": 8}, "mean_difference": -0.026, "mean_absolute_difference_as_percent_of_the_mean_size": 11.9, "mean_absolute_difference_in_changes_between_members_as_percent_of_their_mean_size": 18.8}, "rev-vdW-DF2 against r²SCAN+rVV10": {"on_each_member's_sign": {"agree": 14, "disagree": 1}, "on_each_pair's_order": {"agree": 96, "disagree": 2, "too_close_to_tell": 7}, "mean_difference": 0.273, "mean_absolute_difference_as_percent_of_the_mean_size": 40.3, "mean_absolute_difference_in_changes_between_members_as_percent_of_their_mean_size": 17.3}, "ωB97M-V against r²SCAN+rVV10": {"on_each_member's_sign": {"agree": 15, "disagree": 0}, "on_each_pair's_order": {"agree": 99, "disagree": 0, "too_close_to_tell": 6}, "mean_difference": -0.0647, "mean_absolute_difference_as_percent_of_the_mean_size": 9.5, "mean_absolute_difference_in_changes_between_members_as_percent_of_their_mean_size": 7.4}, "RPBE against r²SCAN+rVV10": {"on_each_member's_sign": {"agree": 2, "disagree": 13}, "on_each_pair's_order": {"agree": 75, "disagree": 23, "too_close_to_tell": 7}, "mean_difference": 1.44, "mean_absolute_difference_as_percent_of_the_mean_size": 212.2, "mean_absolute_difference_in_changes_between_members_as_percent_of_their_mean_size": 71.9}}}, {"quantity": "the adsorption energy, in eV", "methods_and_checks": [{"for": ["GaF₃(01-12) at its fivefold site", "HfF₄(100)", "InF₃(01-12)", "LaF₃(0001)", "LiF(100)", "ZnF₂(110)", "amorphous AlOF", "amorphous Al₂O₃ with 7.2 F per nm²", "amorphous HfO₂ with 6.7 F per nm²", "amorphous SiO₂ with 4.1 F per nm²", "fluorinated monoclinic HfO₂(-111), with 18.3 F per nm²", "fluorinated monoclinic ZrO₂(-111), with 18.0 F per nm²", "fluorinated wurtzite ZnO(10-10), with 11.9 F per nm²", "fluorinated α-Al₂O₃(0001), with 10.2 F per nm²", "fluorinated α-Al₂O₃(0001), with 15.3 F per nm²", "fluorinated β-Ga₂O₃(010), with 11.6 F per nm²", "α-AlF₃(01-12) at its fivefold site", "α-AlF₃(01-12) at its sixfold site", "α-AlF₃(01-12) with one added AlF₃ unit", "β-ZrF₄(100)", "β-ZrF₄(100) with one added ZrF₄ unit"], "about": "A model of a step in thermal atomic layer etching. Materials and reagents are varied systematically, so this pair needn't be a known or workable etch. A star marks what is bound to the surface. Each gas is the one written molecule, though some would condense or form dimers, as those of Al and Ga do strongly. Plane-wave PAW DFT on slabs in the DFT code, with no zero-point terms. A learned potential proposed the structures, r²SCAN+rVV10 converged them, and any other method is a single point on those. This sort missed our check against the temperatures at which chlorosilanes begin to exchange Cl for F on fluoride powders, which tests only an order. Over 14 cases, the path's highest point over the free reagent in r²SCAN+rVV10 put 16 of 22 like pairs (73%) in the measured order, where the mark was 75% and chance gives 50%. No other reagent or sort of surface was tested. Si(CH₃)₄, which doesn't react, lay above SiCl₄ on 5 of the 5 fluorides that have both values, where the mark was 5 of 6. No single step's measured barrier was found. RPBE has no dispersion term, so can put a state that dispersion binds, as it does a large adsorbed molecule, far too high. The methods' agreement is therefore also counted without it. A search with twice the effort and another seed led DFT to a highest saddle or a product over 0.1 eV lower in 8 of 28 repeated cases (by up to 1.19 eV), and to another sort of outcome in 3. On bare oxides alone, it found a lower one in 4 of 7. "}, {"for": ["α-cristobalite SiO₂(101) with 4.9 F per nm²"], "about": "A model of a step in thermal atomic layer etching. Materials and reagents are varied systematically, so this pair needn't be a known or workable etch. A star marks what is bound to the surface. Each gas is the one written molecule, though some would condense or form dimers, as those of Al and Ga do strongly. Plane-wave PAW DFT on slabs in the DFT code, with no zero-point terms. A learned potential proposed the structures, r²SCAN+rVV10 converged them, and any other method is a single point on those. This sort missed our check against the temperatures at which chlorosilanes begin to exchange Cl for F on fluoride powders, which tests only an order. Over 14 cases, the path's highest point over the free reagent in r²SCAN+rVV10 put 16 of 22 like pairs (73%) in the measured order, where the mark was 75% and chance gives 50%. No other reagent or sort of surface was tested. Si(CH₃)₄, which doesn't react, lay above SiCl₄ on 5 of the 5 fluorides that have both values, where the mark was 5 of 6. No single step's measured barrier was found. RPBE has no dispersion term, so can put a state that dispersion binds, as it does a large adsorbed molecule, far too high. The methods' agreement is therefore also counted without it. A value “on a cluster” is a hybrid's on the slab, corrected to the named method on a cluster that is cut from it, and so isn't independent of that hybrid's. A search with twice the effort and another seed led DFT to a highest saddle or a product over 0.1 eV lower in 8 of 28 repeated cases (by up to 1.19 eV), and to another sort of outcome in 3. On bare oxides alone, it found a lower one in 4 of 7. "}], "members": [{"member": "GaF₃(01-12) at its fivefold site", "note": "F* + NbCl₅ → Cl* + NbFCl₄. The gas is bound as an adduct, by its Nb to the surface's F. Once the gas had left, the ligand moved to another atom. Its own record lists a doubt.", "r²SCAN+rVV10": -1.81, "HSE06-D3(BJ)": -1.68, "rev-vdW-DF2": -1.43, "RPBE": -0.2, "ωB97M-V": -1.8}, {"member": "HfF₄(100)", "note": "F* + NbCl₅ → Cl* + NbFCl₄. The gas is bound as an adduct, by its Nb to the surface's F.", "r²SCAN+rVV10": -1.34, "HSE06-D3(BJ)": -1.26, "rev-vdW-DF2": -0.96, "RPBE": 0.34, "ωB97M-V": -1.4}, {"member": "InF₃(01-12)", "note": "F* + NbCl₅ → Cl* + NbFCl₄. The gas is bound as an adduct, by its Nb to the surface's F.", "r²SCAN+rVV10": -1.63, "HSE06-D3(BJ)": -1.67, "rev-vdW-DF2": -1.39, "RPBE": -0.47, "ωB97M-V": -1.65}, {"member": "LaF₃(0001)", "note": "F* + NbCl₅ → Cl* + NbFCl₄. The gas is bound as an adduct, by its Nb to the surface's F. Its own record lists a doubt.", "r²SCAN+rVV10": -1.77, "HSE06-D3(BJ)": -1.9, "rev-vdW-DF2": -1.42, "RPBE": -0.03, "ωB97M-V": -1.85}, {"member": "LiF(100)", "note": "F* + NbCl₅ → Cl* + NbFCl₄. The gas is bound as an adduct, by its Nb to the surface's F. Its own record lists a doubt.", "r²SCAN+rVV10": -1.26, "HSE06-D3(BJ)": -1.58, "rev-vdW-DF2": -0.97, "RPBE": 0.04, "ωB97M-V": -1.25}, {"member": "ZnF₂(110)", "note": "F* + NbCl₅ → Cl* + NbFCl₄. The gas is bound as an adduct, by its Nb to the surface's F. Its own record lists a doubt.", "r²SCAN+rVV10": -1.73, "HSE06-D3(BJ)": -1.61, "rev-vdW-DF2": -1.35, "RPBE": 0.03, "ωB97M-V": -1.69}, {"member": "amorphous AlOF", "note": "F* + NbCl₅ → Cl* + NbFCl₄. The gas is bound as an adduct, by its Nb to the surface's F. Its starting surface lies 0.2 eV above its lowest form. Its own record lists a doubt.", "r²SCAN+rVV10": -1.62, "HSE06-D3(BJ)": -1.65, "rev-vdW-DF2": -1.4, "RPBE": -0.36}, {"member": "amorphous Al₂O₃ with 7.2 F per nm²", "note": "F* + NbCl₅ → Cl* + NbFCl₄. The gas is bound as an adduct, by its Nb to the surface's F. It's on the prepared surface, which can rebuild to a lower form. Its own record lists a doubt.", "r²SCAN+rVV10": -1.46, "HSE06-D3(BJ)": -1.54, "rev-vdW-DF2": -1.15, "RPBE": -0.05, "ωB97M-V": -1.5}, {"member": "amorphous HfO₂ with 6.7 F per nm²", "note": "No reliable value was found."}, {"member": "amorphous SiO₂ with 4.1 F per nm²", "note": "F* + NbCl₅ → Cl* + NbFCl₄. The gas is bound as an adduct, by its Nb to the surface's F. It's on the prepared surface, which can rebuild to a lower form. Its own record lists a doubt.", "r²SCAN+rVV10": -0.7, "HSE06-D3(BJ)": -0.77, "rev-vdW-DF2": -0.53, "RPBE": 0.43, "ωB97M-V": -0.74}, {"member": "fluorinated monoclinic HfO₂(-111), with 18.3 F per nm²", "note": "No reliable value was found."}, {"member": "fluorinated monoclinic ZrO₂(-111), with 18.0 F per nm²", "note": "F* + NbCl₅ → Cl* + NbFCl₄. The gas is bound as an adduct, by its Nb to the surface's F. It's on the prepared surface, which can rebuild to a lower form. Its own record lists a doubt.", "r²SCAN+rVV10": -0.81, "HSE06-D3(BJ)": -0.94, "rev-vdW-DF2": -0.57, "RPBE": 0.47, "ωB97M-V": -0.88}, {"member": "fluorinated wurtzite ZnO(10-10), with 11.9 F per nm²", "note": "F* + NbCl₅ → Cl* + NbFCl₄. The gas is bound as an adduct, by its Nb to the surface's F. A ligand has all but passed to the surface. It's on the prepared surface, which can rebuild to a lower form. Its own record lists a doubt.", "r²SCAN+rVV10": -1.73, "HSE06-D3(BJ)": -1.67, "rev-vdW-DF2": -1.32, "RPBE": 0.1, "ωB97M-V": -1.73}, {"member": "fluorinated α-Al₂O₃(0001), with 10.2 F per nm²", "note": "F* + NbCl₅ → Cl* + NbFCl₄. The gas is bound as an adduct, by its Nb to the surface's F. It's on the prepared surface, which can rebuild to a lower form. Its own record lists a doubt.", "r²SCAN+rVV10": -1.36, "HSE06-D3(BJ)": -1.4, "rev-vdW-DF2": -1.08, "RPBE": 0.08, "ωB97M-V": -1.41}, {"member": "fluorinated α-Al₂O₃(0001), with 15.3 F per nm²", "note": "F* + NbCl₅ → Cl* + NbFCl₄. Its own record lists a doubt.", "r²SCAN+rVV10": -0.37, "HSE06-D3(BJ)": -0.55, "rev-vdW-DF2": -0.3, "RPBE": 0.35, "ωB97M-V": -0.42}, {"member": "fluorinated β-Ga₂O₃(010), with 11.6 F per nm²", "note": "F* + NbCl₅ → Cl* + NbFCl₄. The gas is bound as an adduct, by its Nb to the surface's F. Once the gas had left, the ligand moved to another atom. It's on the prepared surface, which can rebuild to a lower form.", "r²SCAN+rVV10": -2.01, "HSE06-D3(BJ)": -1.97, "rev-vdW-DF2": -1.61, "RPBE": -0.22, "ωB97M-V": -2.01}, {"member": "α-AlF₃(01-12) at its fivefold site", "note": "F* + NbCl₅ → Cl* + NbFCl₄. The gas is bound as an adduct, by its Nb to the surface's F. Once the gas had left, the ligand moved to another atom. Its own record lists a doubt.", "r²SCAN+rVV10": -1.75, "HSE06-D3(BJ)": -1.68, "rev-vdW-DF2": -1.42, "RPBE": -0.23, "ωB97M-V": -1.75}, {"member": "α-AlF₃(01-12) at its sixfold site", "note": "F* + NbCl₅ → Cl* + NbFCl₄. The gas is bound as an adduct, by its Nb to the surface's F. Its own record lists a doubt.", "r²SCAN+rVV10": -1.8, "HSE06-D3(BJ)": -1.7, "rev-vdW-DF2": -1.46, "RPBE": -0.21, "ωB97M-V": -1.82}, {"member": "α-AlF₃(01-12) with one added AlF₃ unit", "note": "F* + NbCl₅ → Cl* + NbFCl₄. The gas is bound as an adduct, by its Nb to the surface's F. Its own record lists a doubt.", "r²SCAN+rVV10": -1.81, "HSE06-D3(BJ)": -1.74, "rev-vdW-DF2": -1.46, "RPBE": -0.23, "ωB97M-V": -1.81}, {"member": "α-cristobalite SiO₂(101) with 4.9 F per nm²", "note": "F* + NbCl₅ → Cl* + NbFCl₄. The gas is bound as an adduct, by its Nb to the surface's F.", "r²SCAN+rVV10": -0.48, "CCSD(T) on a cluster": -0.45, "HSE06-D3(BJ)": -0.51, "rev-vdW-DF2": -0.34, "RPBE": 0.38, "ωB97M-V": -0.5}, {"member": "β-ZrF₄(100)", "note": "F* + NbCl₅ → Cl* + NbFCl₄. The gas is bound as an adduct, by its Nb to the surface's F.", "r²SCAN+rVV10": -1.25, "HSE06-D3(BJ)": -1.19, "rev-vdW-DF2": -0.89, "RPBE": 0.41, "ωB97M-V": -1.3}, {"member": "β-ZrF₄(100) with one added ZrF₄ unit", "note": "F* + NbCl₅ → Cl* + NbFCl₄. The gas is bound as an adduct, by its Nb to the surface's F. Its starting surface lies 0.1 eV above its lowest form. Its own record lists a doubt.", "r²SCAN+rVV10": -1.39, "HSE06-D3(BJ)": -1.34, "rev-vdW-DF2": -1.0, "RPBE": 0.39, "ωB97M-V": -1.44}], "agreement": {"margin": 0.03, "all methods but RPBE and CCSD(T) on a cluster": {"on_each_member's_sign": {"agree": 20, "disagree": 0}, "on_each_pair's_order": {"agree": 155, "disagree": 13, "too_close_to_tell": 22}}, "all methods": {"on_each_member's_sign": {"agree": 8, "disagree": 10, "too_close_to_tell": 2}, "on_each_pair's_order": {"agree": 127, "disagree": 38, "too_close_to_tell": 25}}, "HSE06-D3(BJ) against r²SCAN+rVV10": {"on_each_member's_sign": {"agree": 20, "disagree": 0}, "on_each_pair's_order": {"agree": 157, "disagree": 9, "too_close_to_tell": 24}, "mean_difference": -0.0135, "mean_absolute_difference_as_percent_of_the_mean_size": 6.5, "mean_absolute_difference_in_changes_between_members_as_percent_of_their_mean_size": 24.5}, "rev-vdW-DF2 against r²SCAN+rVV10": {"on_each_member's_sign": {"agree": 20, "disagree": 0}, "on_each_pair's_order": {"agree": 165, "disagree": 4, "too_close_to_tell": 21}, "mean_difference": 0.301, "mean_absolute_difference_as_percent_of_the_mean_size": 21.5, "mean_absolute_difference_in_changes_between_members_as_percent_of_their_mean_size": 20.3}, "ωB97M-V against r²SCAN+rVV10": {"on_each_member's_sign": {"agree": 19, "disagree": 0}, "on_each_pair's_order": {"agree": 158, "disagree": 2, "too_close_to_tell": 11}, "mean_difference": -0.0258, "mean_absolute_difference_as_percent_of_the_mean_size": 2.3, "mean_absolute_difference_in_changes_between_members_as_percent_of_their_mean_size": 6.9}, "RPBE against r²SCAN+rVV10": {"on_each_member's_sign": {"agree": 8, "disagree": 10, "too_close_to_tell": 2}, "on_each_pair's_order": {"agree": 132, "disagree": 30, "too_close_to_tell": 28}, "mean_difference": 1.46, "mean_absolute_difference_as_percent_of_the_mean_size": 103.6, "mean_absolute_difference_in_changes_between_members_as_percent_of_their_mean_size": 68.1}}}, {"quantity": "the reaction energy, in eV", "methods_and_checks": [{"for": ["GaF₃(01-12) at its fivefold site", "HfF₄(100)", "InF₃(01-12)", "LaF₃(0001)", "LiF(100)", "ZnF₂(110)", "amorphous AlOF", "amorphous Al₂O₃ with 7.2 F per nm²", "amorphous HfO₂ with 6.7 F per nm²", "amorphous SiO₂ with 4.1 F per nm²", "fluorinated monoclinic HfO₂(-111), with 18.3 F per nm²", "fluorinated monoclinic ZrO₂(-111), with 18.0 F per nm²", "fluorinated wurtzite ZnO(10-10), with 11.9 F per nm²", "fluorinated α-Al₂O₃(0001), with 10.2 F per nm²", "fluorinated α-Al₂O₃(0001), with 15.3 F per nm²", "fluorinated β-Ga₂O₃(010), with 11.6 F per nm²", "α-AlF₃(01-12) at its fivefold site", "α-AlF₃(01-12) at its sixfold site", "α-AlF₃(01-12) with one added AlF₃ unit", "β-ZrF₄(100)", "β-ZrF₄(100) with one added ZrF₄ unit"], "about": "A model of a step in thermal atomic layer etching. Materials and reagents are varied systematically, so this pair needn't be a known or workable etch. A star marks what is bound to the surface. Each gas is the one written molecule, though some would condense or form dimers, as those of Al and Ga do strongly. Plane-wave PAW DFT on slabs in the DFT code, with no zero-point terms. A learned potential proposed the structures, r²SCAN+rVV10 converged them, and any other method is a single point on those. This sort missed our check against the temperatures at which chlorosilanes begin to exchange Cl for F on fluoride powders, which tests only an order. Over 14 cases, the path's highest point over the free reagent in r²SCAN+rVV10 put 16 of 22 like pairs (73%) in the measured order, where the mark was 75% and chance gives 50%. No other reagent or sort of surface was tested. Si(CH₃)₄, which doesn't react, lay above SiCl₄ on 5 of the 5 fluorides that have both values, where the mark was 5 of 6. No single step's measured barrier was found. RPBE has no dispersion term, so can put a state that dispersion binds, as it does a large adsorbed molecule, far too high. The methods' agreement is therefore also counted without it. A search with twice the effort and another seed led DFT to a highest saddle or a product over 0.1 eV lower in 8 of 28 repeated cases (by up to 1.19 eV), and to another sort of outcome in 3. On bare oxides alone, it found a lower one in 4 of 7. "}, {"for": ["α-cristobalite SiO₂(101) with 4.9 F per nm²"], "about": "A model of a step in thermal atomic layer etching. Materials and reagents are varied systematically, so this pair needn't be a known or workable etch. A star marks what is bound to the surface. Each gas is the one written molecule, though some would condense or form dimers, as those of Al and Ga do strongly. Plane-wave PAW DFT on slabs in the DFT code, with no zero-point terms. A learned potential proposed the structures, r²SCAN+rVV10 converged them, and any other method is a single point on those. This sort missed our check against the temperatures at which chlorosilanes begin to exchange Cl for F on fluoride powders, which tests only an order. Over 14 cases, the path's highest point over the free reagent in r²SCAN+rVV10 put 16 of 22 like pairs (73%) in the measured order, where the mark was 75% and chance gives 50%. No other reagent or sort of surface was tested. Si(CH₃)₄, which doesn't react, lay above SiCl₄ on 5 of the 5 fluorides that have both values, where the mark was 5 of 6. No single step's measured barrier was found. RPBE has no dispersion term, so can put a state that dispersion binds, as it does a large adsorbed molecule, far too high. The methods' agreement is therefore also counted without it. A value “on a cluster” is a hybrid's on the slab, corrected to the named method on a cluster that is cut from it, and so isn't independent of that hybrid's. A search with twice the effort and another seed led DFT to a highest saddle or a product over 0.1 eV lower in 8 of 28 repeated cases (by up to 1.19 eV), and to another sort of outcome in 3. On bare oxides alone, it found a lower one in 4 of 7. "}], "members": [{"member": "GaF₃(01-12) at its fivefold site", "note": "F* + NbCl₅ → Cl* + NbFCl₄. Once the gas had left, the ligand moved to another atom. A first search with the ligand held on the reacting atom put it 0.2 eV higher in r²SCAN+rVV10. Its own record lists a doubt.", "r²SCAN+rVV10": -0.46, "HSE06-D3(BJ)": -0.45, "rev-vdW-DF2": -0.46, "RPBE": -0.38, "ωB97M-V": -0.54}, {"member": "HfF₄(100)", "note": "F* + NbCl₅ → Cl* + NbFCl₄.", "r²SCAN+rVV10": -0.01, "HSE06-D3(BJ)": 0.01, "rev-vdW-DF2": 0.03, "RPBE": 0.1, "ωB97M-V": -0.06}, {"member": "InF₃(01-12)", "note": "F* + NbCl₅ → Cl* + NbFCl₄.", "r²SCAN+rVV10": -0.56, "HSE06-D3(BJ)": -0.58, "rev-vdW-DF2": -0.57, "RPBE": -0.48, "ωB97M-V": -0.61}, {"member": "LaF₃(0001)", "note": "F* + NbCl₅ → Cl* + NbFCl₄. Its own record lists a doubt.", "r²SCAN+rVV10": -0.4, "HSE06-D3(BJ)": -0.44, "rev-vdW-DF2": -0.32, "RPBE": -0.2, "ωB97M-V": -0.5}, {"member": "LiF(100)", "note": "F* + NbCl₅ → Cl* + NbFCl₄. Its own record lists a doubt.", "r²SCAN+rVV10": 0.05, "HSE06-D3(BJ)": -0.04, "rev-vdW-DF2": 0.15, "RPBE": 0.19, "ωB97M-V": -0.03}, {"member": "ZnF₂(110)", "note": "F* + NbCl₅ → Cl* + NbFCl₄. The surface after is in the lowest form that was found with the ligand on that atom, and not the path's own. Its own record lists a doubt.", "r²SCAN+rVV10": -0.5, "rev-vdW-DF2": -0.51, "RPBE": -0.35, "HSE06-D3(BJ)": -0.44, "ωB97M-V": -0.57}, {"member": "amorphous AlOF", "note": "F* + NbCl₅ → Cl* + NbFCl₄. The surfaces before and after are each in the lowest form that was found with the ligand on that atom, and not the path's own. In that form, 1 of the surface's own O has changed site. That state's energy includes this, on which the methods can differ much. Any moves count from a rebuilt surface, 0.21 eV below the prepared one in r²SCAN+rVV10, in which the Al atom has 4 F and 2 O as neighbours. An O and an F have also traded sites about 5 Å from that atom, which gives 0.05 eV of that gain. Its own record lists a doubt.", "r²SCAN+rVV10": 0.04, "rev-vdW-DF2": 0.11, "RPBE": 0.14, "HSE06-D3(BJ)": 0.04, "ωB97M-V": -0.01}, {"member": "amorphous Al₂O₃ with 7.2 F per nm²", "note": "F* + NbCl₅ → Cl* + NbFCl₄. It's on the prepared surface, which can rebuild to a lower form. Its own record lists a doubt.", "r²SCAN+rVV10": -0.01, "HSE06-D3(BJ)": -0.01, "rev-vdW-DF2": 0.03, "RPBE": 0.03, "ωB97M-V": -0.08}, {"member": "amorphous HfO₂ with 6.7 F per nm²", "note": "F* + NbCl₅ → Cl* + NbFCl₄. The whole face can rebuild to a lower form. The surfaces before and after are each in the lowest form that was found with the ligand on that atom, and not the path's own. Any moves count from a rebuilt surface, 0.21 eV below the prepared one in r²SCAN+rVV10, in which the Hf atom has 5 F and 1 O as neighbours. An O and an F beside that atom have traded sites. Its own record lists a doubt.", "r²SCAN+rVV10": -0.05, "rev-vdW-DF2": -0.04, "RPBE": 0.01, "HSE06-D3(BJ)": -0.11, "ωB97M-V": -0.1}, {"member": "amorphous SiO₂ with 4.1 F per nm²", "note": "F* + NbCl₅ → Cl* + NbFCl₄. It's on the prepared surface, which can rebuild to a lower form. Its own record lists a doubt.", "r²SCAN+rVV10": 0.33, "HSE06-D3(BJ)": 0.33, "rev-vdW-DF2": 0.3, "RPBE": 0.26, "ωB97M-V": 0.26}, {"member": "fluorinated monoclinic HfO₂(-111), with 18.3 F per nm²", "note": "F* + NbCl₅ → Cl* + NbFCl₄. It's on the prepared surface, which can rebuild to a lower form. The surface after is in the lowest form that was found with the ligand on that atom, and not the path's own. r²SCAN+rVV10 chose that product, and in RPBE the path's own is lower. Its own record lists a doubt.", "r²SCAN+rVV10": 0.18, "rev-vdW-DF2": 0.19, "RPBE": 0.3, "HSE06-D3(BJ)": 0.14, "ωB97M-V": 0.1}, {"member": "fluorinated monoclinic ZrO₂(-111), with 18.0 F per nm²", "note": "F* + NbCl₅ → Cl* + NbFCl₄. It's on the prepared surface, which can rebuild to a lower form. The surface after is in the lowest form that was found with the ligand on that atom, and not the path's own. Its own record lists a doubt.", "r²SCAN+rVV10": 0.16, "rev-vdW-DF2": 0.18, "RPBE": 0.29, "HSE06-D3(BJ)": 0.14, "ωB97M-V": 0.12}, {"member": "fluorinated wurtzite ZnO(10-10), with 11.9 F per nm²", "note": "F* + NbCl₅ → Cl* + NbFCl₄. It's on the prepared surface, which can rebuild to a lower form. The surface after is in the lowest form that was found with the ligand on that atom, and not the path's own. Its own record lists a doubt.", "r²SCAN+rVV10": -0.83, "rev-vdW-DF2": -0.77, "RPBE": -0.63, "HSE06-D3(BJ)": -0.84, "ωB97M-V": -0.85}, {"member": "fluorinated α-Al₂O₃(0001), with 10.2 F per nm²", "note": "F* + NbCl₅ → Cl* + NbFCl₄. It's on the prepared surface, which can rebuild to a lower form. Its own record lists a doubt.", "r²SCAN+rVV10": -0.04, "HSE06-D3(BJ)": -0.06, "rev-vdW-DF2": -0.01, "RPBE": -0.01, "ωB97M-V": -0.11}, {"member": "fluorinated α-Al₂O₃(0001), with 15.3 F per nm²", "note": "F* + NbCl₅ → Cl* + NbFCl₄. The surface after is in the lowest form that was found with the ligand on that atom, and not the path's own. Its own record lists a doubt.", "r²SCAN+rVV10": 0.9, "rev-vdW-DF2": 0.88, "RPBE": 1.03, "HSE06-D3(BJ)": 0.81, "ωB97M-V": 0.79}, {"member": "fluorinated β-Ga₂O₃(010), with 11.6 F per nm²", "note": "F* + NbCl₅ → Cl* + NbFCl₄. It's on the prepared surface, which can rebuild to a lower form. The surface after is in the lowest form that was found with the ligand on that atom, and not the path's own.", "r²SCAN+rVV10": -0.63, "rev-vdW-DF2": -0.6, "RPBE": -0.48, "HSE06-D3(BJ)": -0.67, "ωB97M-V": -0.67}, {"member": "α-AlF₃(01-12) at its fivefold site", "note": "F* + NbCl₅ → Cl* + NbFCl₄. Once the gas had left, the ligand moved to another atom. A first search with the ligand held on the reacting atom put it 0.6 eV higher in r²SCAN+rVV10. Its own record lists a doubt.", "r²SCAN+rVV10": 0.11, "HSE06-D3(BJ)": 0.11, "rev-vdW-DF2": 0.13, "RPBE": 0.16, "ωB97M-V": 0.03}, {"member": "α-AlF₃(01-12) at its sixfold site", "note": "F* + NbCl₅ → Cl* + NbFCl₄. Its own record lists a doubt.", "r²SCAN+rVV10": 0.11, "HSE06-D3(BJ)": 0.11, "rev-vdW-DF2": 0.13, "RPBE": 0.16, "ωB97M-V": 0.03}, {"member": "α-AlF₃(01-12) with one added AlF₃ unit", "note": "F* + NbCl₅ → Cl* + NbFCl₄. Its own record lists a doubt.", "r²SCAN+rVV10": 0.07, "HSE06-D3(BJ)": 0.08, "rev-vdW-DF2": 0.1, "RPBE": 0.04, "ωB97M-V": 0.0}, {"member": "α-cristobalite SiO₂(101) with 4.9 F per nm²", "note": "F* + NbCl₅ → Cl* + NbFCl₄.", "r²SCAN+rVV10": 0.29, "CCSD(T) on a cluster": 0.38, "HSE06-D3(BJ)": 0.28, "rev-vdW-DF2": 0.26, "RPBE": 0.26, "ωB97M-V": 0.22}, {"member": "β-ZrF₄(100)", "note": "F* + NbCl₅ → Cl* + NbFCl₄.", "r²SCAN+rVV10": 0.01, "HSE06-D3(BJ)": 0.04, "rev-vdW-DF2": 0.06, "RPBE": 0.13, "ωB97M-V": -0.01}, {"member": "β-ZrF₄(100) with one added ZrF₄ unit", "note": "F* + NbCl₅ → Cl* + NbFCl₄. The surfaces before and after are each in the lowest form that was found with the ligand on that atom, and not the path's own. Any moves count from a rebuilt surface, 0.06 eV below the prepared one in r²SCAN+rVV10, in which the Zr atom has 6 F as neighbours. r²SCAN+rVV10 chose those forms, and in rev-vdW-DF2, RPBE and HSE06-D3(BJ) the path's own starting surface is lower, and in rev-vdW-DF2, RPBE and HSE06-D3(BJ) the path's own product is lower. Its own record lists a doubt.", "r²SCAN+rVV10": 0.01, "rev-vdW-DF2": 0.06, "RPBE": 0.06, "HSE06-D3(BJ)": 0.04, "ωB97M-V": 0.0}], "agreement": {"margin": 0.03, "all methods but RPBE and CCSD(T) on a cluster": {"on_each_member's_sign": {"agree": 12, "disagree": 1, "too_close_to_tell": 9}, "on_each_pair's_order": {"agree": 189, "disagree": 5, "too_close_to_tell": 37}}, "all methods": {"on_each_member's_sign": {"agree": 11, "disagree": 2, "too_close_to_tell": 9}, "on_each_pair's_order": {"agree": 179, "disagree": 11, "too_close_to_tell": 41}}, "HSE06-D3(BJ) against r²SCAN+rVV10": {"on_each_member's_sign": {"agree": 17, "disagree": 1, "too_close_to_tell": 4}, "on_each_pair's_order": {"agree": 200, "disagree": 3, "too_close_to_tell": 28}, "mean_difference": -0.0127, "mean_absolute_difference_as_percent_of_the_mean_size": 10.4, "mean_absolute_difference_in_changes_between_members_as_percent_of_their_mean_size": 10.0}, "rev-vdW-DF2 against r²SCAN+rVV10": {"on_each_member's_sign": {"agree": 17, "disagree": 0, "too_close_to_tell": 5}, "on_each_pair's_order": {"agree": 207, "disagree": 0, "too_close_to_tell": 24}, "mean_difference": 0.0255, "mean_absolute_difference_as_percent_of_the_mean_size": 13.2, "mean_absolute_difference_in_changes_between_members_as_percent_of_their_mean_size": 9.7}, "ωB97M-V against r²SCAN+rVV10": {"on_each_member's_sign": {"agree": 13, "disagree": 0, "too_close_to_tell": 9}, "on_each_pair's_order": {"agree": 204, "disagree": 0, "too_close_to_tell": 27}, "mean_difference": -0.0618, "mean_absolute_difference_as_percent_of_the_mean_size": 23.7, "mean_absolute_difference_in_changes_between_members_as_percent_of_their_mean_size": 6.9}, "RPBE against r²SCAN+rVV10": {"on_each_member's_sign": {"agree": 16, "disagree": 0, "too_close_to_tell": 6}, "on_each_pair's_order": {"agree": 196, "disagree": 4, "too_close_to_tell": 31}, "mean_difference": 0.0845, "mean_absolute_difference_as_percent_of_the_mean_size": 36.9, "mean_absolute_difference_in_changes_between_members_as_percent_of_their_mean_size": 19.6}}}]}